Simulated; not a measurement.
{"material": "amorphous Hf₆₇Y₁₉Zr₁₄ oxynitride with 47% N", "family": "amorphous high-κ oxides", "design": {"base": "Hf", "second": "Zr", "second_percent": 14, "third": "Y", "third_percent": 19, "fourth": null, "fourth_percent": 0, "nitrogen": 47}, "nominal_atomic_percent": {"Hf": 26.35, "N": 28.51, "O": 32.15, "Y": 7.47, "Zr": 5.51}, "method": "One cell of this glass, which learned potentials quenched from the melt and DFT then relaxed. One cell's values scatter about the glass's. Springs kept the hot anions from pairing. So fast a quench leaves more disorder than a real glass has, and the composition may really crystallise or unmix. VASP then calculated the cells in r²SCAN+rVV10 at one k-point, without spin. A cell counts as relaxed if no force is over 0.15 eV/Å. A learned potential proposes how the ions follow a strain or a field, and directions in which it slides are pinned. That can leave one cell's modulus a fifth too high. The moduli are Voigt's averages, an upper bound. Neighbours are counted within 1.32 times the cation's usual distance to its three nearest anions, and their means are over the cations. The mean bond length averages each kind of bond's median. The formation energy is from the elements' crystals and molecules, whose runs had their own cutoff and k-meshes, with no correction. The electrons' responses are plain r²SCAN's. The spectrum is of independent electrons on a finer mesh, with the empty bands raised by HSE06's shift. Tauc's line is fitted where α is 30,000 to 200,000 per cm, and no gap is given where it ends well below the cells' lowest transitions. The index is at 633 nm, from ε∞ in a finite field, with that spectrum's dispersion.", "check_against_measurements": {"summary": "Against measurements on dense films and bulk glasses of oxides and oxynitrides, this method's mean error, and its root-mean-square error in a change, were: density 1% low and 5% (45 cases); Young's modulus 18% low and 21% (29 cases); index 1% high and 3% (34 cases); dielectric constant κ 3% low and 37% (76 cases); Tauc gap 13% low and 23% (31 cases, and 1 with no value). Over amorphous materials of all sorts, they were 1% high and 2% for 50 bond lengths, and 1% high and 13% for 53 coordination numbers. No formation energy or thermal conductivity was compared.", "properties": {"density": {"bar": "met", "least_change_taken_as_resolved": "12%"}, "Young's modulus": {"bar": "missed, with an error in a change of 21% (23% among films), against a bar of 11% and 64% for predicting no change", "least_change_taken_as_resolved": "26%"}, "refractive index": {"bar": "missed, with an error in a change of 4.1% among films, against a bar of 3.5% and 19% for predicting no change", "least_change_taken_as_resolved": "7%"}, "dielectric constant κ": {"bar": "missed, with an error in a change of 37% (45% among films), against a bar of 15% and 90% for predicting no change", "least_change_taken_as_resolved": "57%"}, "Tauc gap": {"bar": "missed, with an error in a change of 23%, against a bar of 9% and 39% for predicting no change", "least_change_taken_as_resolved": "26%"}, "mean bond length": {"bar": "missed, with an error in a change of 2.7% among films, against a bar of 2% and 22% for predicting no change", "least_change_taken_as_resolved": "4%"}, "mean coordination number": {"bar": "missed, with an error in a change of 13% (15% among films), against a bar of 10% and 69% for predicting no change", "least_change_taken_as_resolved": "17%"}}}, "atoms_in_the_cell": {"Hf": 27, "N": 29, "O": 33, "Y": 7, "Zr": 6}, "density_g_per_cm3": 8.216, "youngs_modulus_gpa": 134.356, "mean_coordination": 5.825, "mean_bond_length_angstrom": 2.174, "formation_energy_ev_per_atom": -2.73, "bulk_modulus_gpa": 119.94, "shear_modulus_gpa": 51.152, "failures": [], "structure_from_the_learned_potential": {"cubic_cell_side_angstrom": 11.185, "positions_angstrom": {"Hf": [[1.123, 10.69, 0.028], [1.981, 1.426, 2.589], [7.173, 6.231, 1.104], [4.242, 10.002, 2.07], [0.016, 10.633, 8.354], [7.406, 1.134, 1.86], [3.835, 7.357, 8.048], [10.23, 2.118, 0.775], [1.363, 4.613, 1.193], [2.671, 5.232, 6.202], [1.596, 7.776, 3.199], [4.731, 3.944, 1.05], [8.455, 6.79, 4.914], [3.966, 9.762, 5.104], [8.67, 11.16, 9.65], [6.516, 8.664, 6.843], [9.956, 4.911, 10.036], [4.326, 0.836, 10.843], [4.064, 7.227, 0.555], [4.309, 3.317, 8.393], [10.127, 10.591, 2.841], [0.754, 10.95, 5.411], [2.309, 2.267, 6.237], [6.042, 0.851, 7.538], [3.142, 10.965, 8.208], [9.48, 8.191, 7.716], [8.736, 10.731, 6.019]], "N": [[7.458, 1.484, 8.897], [7.885, 9.863, 7.793], [3.808, 0.23, 3.689], [10.123, 0.327, 4.637], [5.719, 7.874, 8.633], [8.155, 10.505, 2.454], [2.446, 6.623, 4.725], [10.543, 3.623, 8.382], [4.04, 1.502, 7.215], [4.921, 2.755, 10.363], [3.236, 8.035, 2.167], [10.186, 9.166, 9.319], [0.216, 0.495, 1.664], [1.395, 0.657, 7.225], [10.844, 0.751, 10.101], [4.283, 5.332, 7.675], [7.927, 8.827, 5.068], [1.86, 9.392, 4.636], [5.013, 10.99, 9.236], [0.469, 3.424, 10.933], [10.385, 6.901, 5.814], [5.246, 9.0, 3.644], [1.66, 6.565, 7.489], [8.231, 6.975, 2.809], [3.253, 2.949, 2.137], [1.387, 1.574, 4.537], [10.804, 9.514, 6.61], [8.308, 1.321, 0.143], [6.084, 7.856, 0.761]], "O": [[6.095, 2.736, 2.23], [1.678, 9.86, 9.322], [8.798, 6.425, 11.128], [2.509, 1.032, 9.885], [0.641, 6.13, 2.377], [8.996, 3.762, 0.2], [7.89, 7.032, 7.063], [10.267, 6.425, 8.579], [5.233, 5.653, 2.138], [0.43, 3.139, 2.364], [9.696, 0.684, 7.565], [7.732, 9.839, 10.71], [6.647, 5.81, 5.127], [10.844, 8.74, 2.99], [2.29, 3.388, 8.044], [6.373, 4.737, 11.181], [5.592, 0.143, 1.174], [4.754, 7.796, 6.022], [3.093, 7.327, 9.919], [2.799, 0.098, 1.119], [6.1, 3.159, 7.413], [9.422, 4.082, 5.723], [0.659, 8.811, 0.48], [4.137, 9.361, 0.048], [1.029, 4.027, 5.849], [7.458, 1.094, 5.985], [3.664, 3.616, 5.31], [9.113, 2.054, 2.609], [3.182, 5.255, 0.514], [0.284, 5.993, 11.051], [8.031, 4.371, 8.894], [5.401, 10.397, 6.394], [2.972, 9.215, 7.152]], "Y": [[10.516, 2.696, 4.216], [0.884, 7.639, 9.685], [4.779, 6.715, 4.034], [6.505, 5.373, 7.343], [4.701, 2.296, 3.871], [10.253, 7.345, 1.315], [8.651, 2.673, 7.374]], "Zr": [[7.29, 3.025, 10.3], [0.8, 2.439, 9.243], [1.04, 7.921, 6.091], [7.214, 8.858, 3.035], [10.814, 5.128, 6.9], [5.976, 9.209, 10.202]]}}, "structure_relaxed_by_dft": {"cubic_cell_side_angstrom": 11.185, "positions_angstrom": {"Hf": [[1.198, 10.698, 0.036], [2.068, 1.386, 2.605], [7.123, 6.184, 1.15], [4.369, 9.992, 2.062], [0.003, 10.646, 8.36], [7.432, 1.067, 1.851], [3.786, 7.342, 7.968], [10.271, 2.101, 0.749], [1.358, 4.641, 1.187], [2.657, 5.21, 6.103], [1.611, 7.855, 3.123], [4.728, 3.945, 1.072], [8.49, 6.366, 5.001], [3.964, 9.752, 5.074], [8.652, 11.151, 9.647], [6.504, 8.678, 6.775], [9.931, 4.915, 10.064], [4.348, 0.788, 10.831], [3.974, 7.307, 0.431], [4.291, 3.331, 8.402], [10.111, 10.698, 2.848], [0.747, 10.967, 5.404], [2.32, 2.263, 6.244], [6.036, 0.849, 7.559], [3.147, 10.927, 8.191], [9.457, 8.195, 7.615], [8.749, 10.797, 6.046]], "N": [[7.467, 1.517, 8.897], [7.752, 9.924, 7.843], [3.877, 0.232, 3.656], [10.114, 0.404, 4.68], [5.706, 7.75, 8.537], [8.164, 10.434, 2.463], [2.424, 6.672, 4.686], [10.508, 3.638, 8.349], [4.035, 1.514, 7.25], [4.92, 2.725, 10.365], [3.325, 8.055, 2.183], [10.128, 9.171, 9.263], [0.291, 0.503, 1.658], [1.405, 0.648, 7.215], [10.868, 0.752, 10.119], [4.212, 5.332, 7.635], [8.04, 8.893, 5.241], [1.856, 9.443, 4.562], [5.02, 10.941, 9.204], [0.477, 3.447, 10.906], [10.384, 6.951, 5.875], [5.357, 8.996, 3.668], [1.575, 6.496, 7.403], [8.227, 6.882, 2.921], [3.278, 2.956, 2.169], [1.405, 1.58, 4.528], [10.795, 9.558, 6.581], [8.335, 1.305, 0.131], [5.985, 7.699, 0.556]], "O": [[6.136, 2.67, 2.212], [1.655, 9.848, 9.309], [8.788, 6.392, 0.018], [2.524, 0.969, 9.885], [0.654, 6.175, 2.37], [9.015, 3.74, 0.233], [7.889, 7.004, 7.016], [10.223, 6.452, 8.612], [5.375, 5.5, 2.27], [0.422, 3.179, 2.336], [9.661, 0.706, 7.617], [7.711, 9.827, 10.729], [6.557, 5.776, 5.228], [10.812, 8.829, 2.973], [2.261, 3.399, 8.024], [6.377, 4.706, 0.002], [5.644, 0.138, 1.137], [4.708, 7.837, 5.99], [3.001, 7.364, 9.817], [2.868, 0.077, 1.135], [6.096, 3.212, 7.497], [9.279, 4.395, 5.631], [0.701, 8.805, 0.496], [4.155, 9.403, 0.0], [0.987, 4.018, 5.809], [7.416, 1.14, 5.991], [3.675, 3.596, 5.297], [9.183, 1.921, 2.604], [3.207, 5.288, 0.539], [0.263, 6.004, 11.063], [8.038, 4.39, 8.955], [5.294, 10.403, 6.434], [2.867, 9.188, 7.089]], "Y": [[10.584, 2.745, 4.194], [0.797, 7.666, 9.692], [4.79, 6.716, 4.009], [6.469, 5.468, 7.551], [4.784, 2.303, 3.893], [10.219, 7.358, 1.362], [8.583, 2.743, 7.373]], "Zr": [[7.295, 3.004, 10.345], [0.768, 2.454, 9.214], [1.056, 7.949, 6.037], [7.382, 8.814, 3.326], [10.884, 5.224, 6.971], [6.023, 9.134, 10.096]]}}, "run_times": ["melt and quench on the learned potential PET-MAD-S 1.6 (with VASP's single points, to correct its pressure), 6 runs (99 to 104 atoms): 5,415 to 11,522 s each on 4 vCPUs (AMD EPYC).", "r²SCAN+rVV10 relaxation in VASP, 6 runs (99 to 104 atoms): 284 to 836 s each on 16 vCPUs (AMD EPYC, Intel Xeon).", "r²SCAN response to a field in VASP, 4 runs (99 to 104 atoms): 2,170 to 4,994 s each on 16 vCPUs (AMD EPYC).", "r²SCAN+rVV10 force constants in VASP, 4 runs (99 to 104 atoms): 418 to 978 s each on 16 vCPUs (AMD EPYC, Intel Xeon).", "r²SCAN+rVV10 elastic constants in VASP, 6 runs (99 to 104 atoms): 851 to 1,428 s each on 16 vCPUs (AMD EPYC, Intel Xeon).", "HSE06 levels in VASP, 4 runs (99 to 104 atoms): 345 to 526 s each on 16 vCPUs (AMD EPYC).", "r²SCAN optical spectrum in VASP, 4 runs (99 to 104 atoms): 1,029 to 1,290 s each on 16 vCPUs (AMD EPYC)."]}